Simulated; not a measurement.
{"formula": "Ca2PaScP4", "space_group": "P2/m", "property": "band gap", "method": {"name": "HSE06, without phonons or spin–orbit coupling, but for the values that name the coupling", "program": "dft", "known_error": "In our three tests on gaps that end in an empty f level, HSE06 without spin–orbit coupling lay 0 to 1.1 eV above the measured optical gap."}, "notes": ["The change that spin–orbit coupling makes to the gap is from HSE06 made self-consistent with it.", "The remaining notes are on the crystal's structure and ground state.", "Few compounds of Pa have been made, so a missing competing phase is likelier than usual."], "values": {"band_gap_eV": 0.81, "gap_type": "direct", "valence_top_at": "Γ", "conduction_bottom_at": "Γ", "least_direct_gap_eV": 0.81, "band_gap_with_spin_orbit_eV": 0.76, "least_direct_gap_with_spin_orbit_eV": 0.76}, "structure": {"cell": {"a": 6.85, "b": 4.03, "c": 7.004, "beta": 109.05}, "sites": [["Ca", "1a", 0, 0, 0], ["Ca", "1e", 0.5, 0.5, 0], ["Pa", "1f", 0, 0.5, 0.5], ["Sc", "1g", 0.5, 0, 0.5], ["P", "2m", 0.245, 0, 0.7269], ["P", "2n", 0.2588, 0.5, 0.2767]], "relaxed_in": "r²SCAN", "starting_structure": "a calculated one from the Alexandria database"}, "ground_state": {"method": "r²SCAN", "program": "dft", "energy_above_hull_meV_per_atom": 26, "band_gap_eV": 0.61, "band_gap_with_spin_orbit_eV": 0.56, "magnetic_order": "none"}, "notes_on_the_results": {"notes": ["The coupling changes the ground state's gap by at most a third, and on average narrows its direct gaps by under a third of the least one, so the bands are taken not to be inverted by it."]}, "run_times": {"this_property": ["HSE06 single point with band energies, 2 runs (8 atoms, bands at 8 k-points): 1.8 min (80 k-points) and 1.8 min (54 k-points) on 16 vCPUs (Intel Xeon).", "HSE06+SOC single point (8 atoms, 54 k-points): 5.9 min on 16 vCPUs (Intel Xeon).", "Together these used 2.5 vCPU-hours."]}}